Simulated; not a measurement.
{"formula": "Ni2BiTe", "space_group": "Pbcm", "property": "Bader charges", "method": {"name": "r²SCAN, with Bader's analysis of the density", "program": "our DFT code", "known_error": "In our tests on over 100 crystals, our DFT code's and VASP's mean charges of an element differed by 0.01 e in the median, and by about 0.3 e at most, in perchlorates, where our DFT code's match a calculation with all the electrons."}, "notes": ["Sites are numbered by element in the order of the structure's list, and are given only where an element's atoms differ by 0.05 e or more.", "A Bader charge is not an oxidation state: in a salt it's usually smaller, and in an alloy it also counts how the atoms share the space.", "Our own script averages the atoms' charges, and gives any maximum of the density on a bond between two like atoms of a non-metal or metalloid to those atoms.", "Electrons between the atoms, as in an electride, count as an atom's unless the density has a maximum there.", "The values leave out spin–orbit coupling."], "values": {"mean_charges_e": {"Ni": -0.05, "Bi": 0.21, "Te": -0.12}, "charges_of_unlike_sites_e": {"Ni1": 0.01, "Ni2": -0.1}, "mean_basin_volumes_Å3": {"Ni": 13.0, "Bi": 24.6, "Te": 24.2}}, "structure": {"cell": {"a": 8.109, "b": 7.01, "c": 5.267}, "sites": [["Ni", "4c", 0.1096, 0.25, 0], ["Ni", "4c", 0.6426, 0.25, 0], ["Bi", "4d", 0.3786, 0.0902, 0.25], ["Te", "4d", 0.1269, 0.576, 0.25]], "relaxed_in": "r²SCAN", "starting_structure": "a calculated one from the Alexandria database"}, "ground_state": {"method": "r²SCAN", "program": "our DFT code", "energy_above_hull_meV_per_atom": 35, "magnetic_order": "none"}, "run_times": {"this_property": ["Our DFT code, r²SCAN single point with Bader charges (16 atoms, 300 k-points): 36 s on 16 vCPUs (Intel Xeon)."]}}